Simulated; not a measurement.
{"formula": "RbLiPbBr4", "space_group": "P2_1/m", "property": "Bader charges", "method": {"name": "r²SCAN+rVV10, with Bader's analysis of the density", "program": "our DFT code", "known_error": "In our tests on over 100 crystals, our DFT code's and VASP's mean charges of an element differed by 0.01 e in the median, and by about 0.3 e at most, in perchlorates, where our DFT code's match a calculation with all the electrons."}, "notes": ["A Bader charge is not an oxidation state: in a salt it's usually smaller, and in an alloy it also counts how the atoms share the space.", "Our own script averages the atoms' charges, and gives any maximum of the density on a bond between two like atoms of a non-metal or metalloid to those atoms.", "The values leave out spin–orbit coupling.", "The remaining notes are on the crystal's structure and ground state.", "Without spin–orbit coupling, the gap in r²SCAN+rVV10 of a halide of Tl or Pb is typically about 10% too narrow.", "With spin–orbit coupling a gap in r²SCAN+rVV10 is usually too narrow, so it needn't be nearer the real one than the gap without."], "structure": {"cell": {"a": 6.964, "b": 7.247, "c": 9.237, "beta": 109.35}, "sites": [["Rb", "2e", 0.251, 0.25, 0.4401], ["Li", "2e", 0.7218, 0.25, 0.8155], ["Pb", "2e", 0.2707, 0.25, 0.9448], ["Br", "2e", 0.9198, 0.25, 0.6415], ["Br", "2e", 0.9374, 0.25, 0.0836], ["Br", "4f", 0.4782, 0.5071, 0.7747]], "relaxed_in": "r²SCAN+rVV10", "starting_structure": "a calculated one from the Alexandria database"}, "values": {"mean_charges_e": {"Rb": 0.86, "Li": 0.88, "Pb": 1.23, "Br": -0.74}, "mean_basin_volumes_Å3": {"Rb": 29.4, "Li": 3.5, "Pb": 25.2, "Br": 40.3}}, "ground_state": {"method": "r²SCAN+rVV10", "program": "our DFT code", "energy_above_hull_meV_per_atom": 34, "magnetic_order": "none"}, "run_times": {"this_property": ["Our DFT code, r²SCAN+rVV10 single point with Bader charges (14 atoms, 100 k-points): 13 s on 16 vCPUs (Intel Xeon)."]}}